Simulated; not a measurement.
{"series": "Responses to fields and strains: HfO2 with 4 La on cation sites, 2 X on cation sites and 2 anion vacancies, in a cell of 32 formula units, stress-free", "what_changes": "the element X", "about": "These values are gathered from the members' own records, and the series may have further members that aren't given here. A pair of members is compared in the methods that have both. The methods disagree on it if two put it in opposite orders, each by more than any stated margin, and it's otherwise too close to tell if one is within that margin. Signs are counted likewise. A percentage is null where the mean size is within the margin. Agreement between methods doesn't show that they're right.", "quantities": [{"quantity": "the polar phase's mean static permittivity", "methods_and_checks": ["DFT, for one domain at 0 K, from structures that the learned potential PET-MAD proposed. Each functional has its own relaxations. Against measurements, the static permittivity of stress-free cells in r²SCAN+rVV10 had errors of −31 to +145% (8 values) in HfO2 and its alloys and −11 to +27% (6 values) in ZrO2 and its alloys."], "members": [{"member": "Si", "r²SCAN+rVV10": 23.8, "r²SCAN": 24.2, "PBEsol": 24.8, "LDA": 24.4, "HSE06": 23.2}, {"member": "Ge", "note": "In every method the polar cell lies 35 to 38% of the way from the pure phase to the tetragonal phase, so its piezoelectric constants can be far from an undistorted one's. In r²SCAN+rVV10 and r²SCAN the polar cell would deform if it were wholly free, so its permittivity is only that of a held cell.", "r²SCAN": 24.9, "PBEsol": 25.6, "HSE06": 24.3}, {"member": "Ce", "note": "In every method the polar cell lies 35 to 38% of the way from the pure phase to the tetragonal phase, so its piezoelectric constants can be far from an undistorted one's.", "r²SCAN+rVV10": 24.8, "r²SCAN": 26.1, "PBEsol": 26.7, "LDA": 25.6, "HSE06": 25.5}, {"member": "Ti", "note": "In every method the polar cell lies 31 to 33% of the way from the pure phase to the tetragonal phase, so its piezoelectric constants can be far from an undistorted one's.", "r²SCAN+rVV10": 25.6, "r²SCAN": 25.8, "PBEsol": 27.4, "LDA": 27.8, "HSE06": 24.9}]}, {"quantity": "the polar phase's e33, in C/m²", "methods_and_checks": ["DFT, for one domain at 0 K, from structures that the learned potential PET-MAD proposed. Each functional has its own relaxations. Signs are for an axis along the polarisation, as counted from the fluorite structure. This quantity wasn't checked against measurements in HfO2 or ZrO2."], "members": [{"member": "Si", "r²SCAN": -0.61, "PBEsol": -0.53, "LDA": -0.51}, {"member": "Ge", "note": "No value in r²SCAN+rVV10. It's unstable against some strain, so nothing that rests on its stiffness is given. In every method the polar cell lies 35 to 38% of the way from the pure phase to the tetragonal phase, so its piezoelectric constants can be far from an undistorted one's. In r²SCAN+rVV10 and r²SCAN the polar cell would deform if it were wholly free.", "HSE06": -1.31}, {"member": "Ce", "note": "In every method the polar cell lies 35 to 38% of the way from the pure phase to the tetragonal phase, so its piezoelectric constants can be far from an undistorted one's.", "r²SCAN": -0.77, "PBEsol": -0.67, "LDA": -0.69, "HSE06": -0.95}, {"member": "Ti", "note": "In every method the polar cell lies 31 to 33% of the way from the pure phase to the tetragonal phase, so its piezoelectric constants can be far from an undistorted one's.", "r²SCAN": -0.99, "PBEsol": -1.08, "LDA": -0.56, "HSE06": -1.08}]}, {"quantity": "the polar phase's d33 with its plane clamped, in pm/V", "methods_and_checks": ["DFT, for one domain at 0 K, from structures that the learned potential PET-MAD proposed. Each functional has its own relaxations. Signs are for an axis along the polarisation, as counted from the fluorite structure. This quantity wasn't checked against measurements in HfO2 or ZrO2."], "members": [{"member": "Si", "r²SCAN": -2.18, "PBEsol": -1.8, "LDA": -1.65, "HSE06": -2.35}, {"member": "Ge", "note": "No value in r²SCAN+rVV10. It's unstable against some strain, so nothing that rests on its stiffness is given. In every method the polar cell lies 35 to 38% of the way from the pure phase to the tetragonal phase, so its piezoelectric constants can be far from an undistorted one's. In r²SCAN+rVV10 and r²SCAN the polar cell would deform if it were wholly free. The polar phase's softest strain has a modulus of 9 GPa in PBEsol and 3 GPa in HSE06, so the constants d that involve it are uncertain.", "HSE06": -5.35}, {"member": "Ce", "note": "In every method the polar cell lies 35 to 38% of the way from the pure phase to the tetragonal phase, so its piezoelectric constants can be far from an undistorted one's.", "r²SCAN": -2.07, "PBEsol": -1.82, "LDA": -1.78, "HSE06": -2.53}, {"member": "Ti", "note": "In every method the polar cell lies 31 to 33% of the way from the pure phase to the tetragonal phase, so its piezoelectric constants can be far from an undistorted one's. The polar phase's softest strain has a modulus of 35 GPa in r²SCAN+rVV10, 28 GPa in r²SCAN, 20 GPa in PBEsol, 53 GPa in LDA and 22 GPa in HSE06, so the constants d that involve it are uncertain.", "r²SCAN": -3.17, "PBEsol": -4.85, "LDA": -1.43, "HSE06": -3.45}]}, {"quantity": "the tetragonal phase's mean static permittivity", "methods_and_checks": ["DFT, for one domain at 0 K, from structures that the learned potential PET-MAD proposed. Each functional has its own relaxations. Against measurements, the static permittivity of stress-free cells in r²SCAN+rVV10 had errors of −31 to +145% (8 values) in HfO2 and its alloys and −11 to +27% (6 values) in ZrO2 and its alloys."], "members": [{"member": "Si", "note": "In every method the tetragonal cell has distorted with the cell's own period, and only 41 to 46% of the Hf and Zr that could have eight bonds keep them. That can halve its permittivity.", "r²SCAN+rVV10": 25.3, "PBEsol": 26.3, "HSE06": 25.3}, {"member": "Ge", "note": "In every method the tetragonal cell has distorted with the cell's own period, and only 21 to 36% of the Hf and Zr that could have eight bonds keep them. That can halve its permittivity.", "r²SCAN+rVV10": 27.0, "r²SCAN": 32.5, "PBEsol": 28.8, "LDA": 27.2, "HSE06": 26.3}, {"member": "Ce", "note": "In every method the tetragonal cell has distorted with the cell's own period, and only 10 to 41% of the Hf and Zr that could have eight bonds keep them. That can halve its permittivity. In r²SCAN+rVV10 the tetragonal cell would deform if it were wholly free, so its permittivity is only that of a held cell. The other methods weren't tested for that.", "PBEsol": 29.1, "LDA": 29.7, "HSE06": 25.9}, {"member": "Ti", "note": "In every method the tetragonal cell has distorted with the cell's own period, and only 26 to 31% of the Hf and Zr that could have eight bonds keep them. That can halve its permittivity.", "r²SCAN+rVV10": 30.4, "r²SCAN": 28.1, "PBEsol": 30.6, "LDA": 28.8, "HSE06": 25.0}]}, {"quantity": "the monoclinic phase's mean static permittivity", "methods_and_checks": ["DFT, for one domain at 0 K, from structures that the learned potential PET-MAD proposed. Each functional has its own relaxations. Against measurements, the static permittivity of stress-free cells in r²SCAN+rVV10 had errors of −31 to +145% (8 values) in HfO2 and its alloys and −11 to +27% (6 values) in ZrO2 and its alloys."], "members": [{"member": "Si", "note": "In HSE06 the monoclinic cell lies 25% of the way from the pure phase to the tetragonal phase, so its permittivity can be far from an undistorted one's. Of two searches for the stress-free monoclinic phase, before any neutral vacancy was added, the less distorted cell was kept, which lay 19% of the way to another phase or variant. The other, at 26%, was 3 meV per formula unit lower in r²SCAN+rVV10.", "r²SCAN+rVV10": 17.9, "r²SCAN": 18.0, "PBEsol": 18.5, "LDA": 17.7, "HSE06": 17.3}, {"member": "Ge", "note": "In r²SCAN+rVV10, r²SCAN and HSE06 the monoclinic cell lies 25 to 26% of the way from the pure phase to the polar phase, so its permittivity can be far from an undistorted one's.", "r²SCAN+rVV10": 19.5, "r²SCAN": 20.0, "PBEsol": 20.5, "LDA": 19.1, "HSE06": 19.4}, {"member": "Ce", "r²SCAN+rVV10": 20.1, "r²SCAN": 20.8, "PBEsol": 21.2, "LDA": 19.9, "HSE06": 20.1}, {"member": "Ti", "r²SCAN+rVV10": 20.6, "r²SCAN": 21.1, "PBEsol": 22.1, "LDA": 20.6, "HSE06": 20.3}], "agreement": {"margin": 0.2, "all methods": {"on_each_member's_sign": {"agree": 4, "disagree": 0}, "on_each_pair's_order": {"agree": 5, "disagree": 0, "too_close_to_tell": 1}}, "r²SCAN against r²SCAN+rVV10": {"on_each_member's_sign": {"agree": 4, "disagree": 0}, "on_each_pair's_order": {"agree": 6, "disagree": 0}, "mean_difference": 0.45, "mean_absolute_difference_as_percent_of_the_mean_size": 2.3, "mean_absolute_difference_in_changes_between_members_as_percent_of_their_mean_size": 20.7}, "PBEsol against r²SCAN+rVV10": {"on_each_member's_sign": {"agree": 4, "disagree": 0}, "on_each_pair's_order": {"agree": 6, "disagree": 0}, "mean_difference": 1.05, "mean_absolute_difference_as_percent_of_the_mean_size": 5.4, "mean_absolute_difference_in_changes_between_members_as_percent_of_their_mean_size": 32.2}, "LDA against r²SCAN+rVV10": {"on_each_member's_sign": {"agree": 4, "disagree": 0}, "on_each_pair's_order": {"agree": 6, "disagree": 0}, "mean_difference": -0.2, "mean_absolute_difference_as_percent_of_the_mean_size": 1.0, "mean_absolute_difference_in_changes_between_members_as_percent_of_their_mean_size": 13.8}, "HSE06 against r²SCAN+rVV10": {"on_each_member's_sign": {"agree": 4, "disagree": 0}, "on_each_pair's_order": {"agree": 5, "disagree": 0, "too_close_to_tell": 1}, "mean_difference": -0.25, "mean_absolute_difference_as_percent_of_the_mean_size": 1.3, "mean_absolute_difference_in_changes_between_members_as_percent_of_their_mean_size": 23.0}}}]}